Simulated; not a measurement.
{"formula": "Na2Fe(SO4)F3", "space_group": "P2_1/m", "property": "magnetic ordering temperature, exchange couplings and magnons", "method": {"name": "r²SCAN+U (U = 2.5 eV on Fe) fit to collinear orders' energies, with a classical Monte Carlo", "program": "The DFT code and UppASD 6.0.2", "known_error": "On oxides and fluorides with a U it was mostly too low, and came within a quarter of the measured ordering temperature for 7 of 9 in our first test but only 1 of 11 in a second, where it gave 0.1 to 2 times the measured one, and it was far too high for a ferromagnetic iodide."}, "notes": ["These values belong to the calculated collinear order, which may well not be the real one, and another order would have others.", "The couplings are from the energies of collinear orders, with the relaxed crystal held. 15 runs were made, in cells of up to 44 atoms. The k-meshes have 16 to 40 points.", "The model leaves out anisotropy, which can hold a collinear order against a small gain.", "The Curie–Weiss temperature is much rougher than an ordering temperature, and can have the wrong sign where couplings compete.", "A coupling's neighbours are the number of such pairs that an atom of its first site has, on average.", "With the same couplings, quantum spins S would have mean-field and Curie–Weiss temperatures (S + 1)/S times as large as these classical ones.", "With a U the couplings and magnons may still be too strong. Classical spins order too low, which can hide that in the temperature.", "The remaining notes are on the crystal's structure and ground state.", "In our tests on oxides, the gap in r²SCAN with a U missed measured ones by 0.5 eV on average, and was about as often too wide as too narrow.", "r²SCAN+U can choose the wrong magnetic order, or give one to a crystal that really has none."], "caution": "Some of these results are doubtful; see the notes after them.", "values": {"neel_temperature_K": null, "mean_field_temperature_K": 148, "curie_weiss_temperature_K": -152, "model_keeps_the_order": false, "magnon_bandwidth_meV": null, "mean_spins_with_what_they_induce_μB": {"Fe": 5.0}, "chief_couplings": [{"pair": "Fe–Fe", "distance_Å": 3.69, "neighbours": 2, "spins": "opposed", "J_meV": -19.3}, {"pair": "Fe–Fe", "distance_Å": 5.66, "neighbours": 2, "spins": "parallel", "J_meV": -0.05}, {"pair": "Fe–Fe", "distance_Å": 7.38, "neighbours": 2, "spins": "parallel", "J_meV": -0.22}]}, "structure": {"cell": {"a": 5.665, "b": 7.385, "c": 6.907, "beta": 110.18}, "sites": [["Na", "2a", 0, 0, 0], ["Na", "2e", 0.0632, 0.25, 0.5921], ["Fe", "2d", 0.5, 0, 0.5], ["S", "2e", 0.5362, 0.25, 0.1191], ["O", "2e", 0.2745, 0.25, 0.9772], ["O", "2e", 0.7225, 0.25, 0.0181], ["O", "4f", 0.4204, 0.5858, 0.7442], ["F", "2e", 0.4556, 0.25, 0.5764], ["F", "4f", 0.147, 0.5063, 0.3496]], "relaxed_in": "r²SCAN+U (U = 2.5 eV on Fe)", "starting_structure": "a calculated one from the Materials Project"}, "ground_state": {"method": "r²SCAN+U", "program": "dft", "energy_above_hull_meV_per_atom": 3, "magnetic_order": "antiferromagnetic"}, "notes_on_the_results": {"notes": ["They are fitted to E = −Σ J e·e over pairs of unit vectors, so a positive J favours parallel spins. There are 6 couplings, out to 7.4 Å, which take in those of longer bonds. Of the couplings, 3 are too small to tell from none, and taken as none. The fit misses the energies by 0.02 meV per spin, where those energies span 39 meV per spin.", "All of one atom's couplings add up to: Fe +38.1 meV. In such a sum each counts as positive where it favours this order. In the model, parallel spins lie 39 meV per spin above this order, with the structure held.", "Cooled in UppASD, the model ends in a spiral or canted state, 0.11 meV per spin below this order. That gain is 0.6% of the cooled state's energy. In that state the Fe–Fe pairs at 5.66 Å that are parallel in this order have a mean cosine of −1.00.", "In a classical Monte Carlo (UppASD) the cooled state orders at 9.2 K, against 148 K in mean field. Since that state isn't the collinear order that was calculated, only the mean-field figure, which is nearly the same for both, is given as a value. Its couplings of over a twentieth of the strongest join the spins only into chains. The Monte Carlo's figure then rests on what little holds the order together, and on the shape of the sample that was simulated, so it isn't given as a value. Whether and where the real crystal orders would also depend on quantum fluctuations and on the anisotropy, which is left out."]}, "run_times": {"this_property": ["r²SCAN+U single point, 14 runs (spin-polarised): from 13 s (22 atoms, 40 k-points) to 23 s (44 atoms, 24 k-points) on 16 vCPUs, summing to 4.0 min.", "r²SCAN+U single point (22 atoms, 40 k-points, spin-polarised): 22 s on 4 vCPUs (AMD EPYC).", "UppASD, classical Heisenberg Monte Carlo temperature scan with the model's ground state (2 spins and 6 couplings per cell, supercells of some thousands of spins): 34 s on 16 vCPUs (AMD EPYC).", "Together these used 74 vCPU-minutes."]}}